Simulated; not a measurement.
{"formula": "CeNiCl6", "space_group": "P-31m", "property": "electric field gradients and quadrupole couplings", "method": {"name": "r²SCAN+U+rVV10 (U = 2.4 eV on Ni)", "program": "our DFT code", "known_error": "In our tests on 74 crystals, none a known magnet or with a U, 83 quadrupole couplings lay typically 10% from the measured ones, but small ones can be far off, and in four salts with nearly degenerate d orbitals Fe's Mössbauer splittings were mostly 1.6 to 3 times too large."}, "notes": ["The gradients are for atoms at rest. Vzz is the tensor's principal value of largest size. A coupling is the size of eQVzz/h, for the isotope's tabulated quadrupole moment Q (Stone, IAEA, INDC(NDS)-0833, 2021).", "Spin–orbit coupling is left out, which can move the gradients at and beside Ce. In our tests it moved some heavy elements' by next to nothing, and Bi's in Bi₂Se₃ by over half.", "The gradient at Ni is less sure than the known error says. In our repeats of gradients over 0.3 × 10²¹ V/m² that passed our other checks, our DFT code's and VASP's sizes differed by over a quarter at 17 of 48 sites of Ni and 12 of 44 of Ir, against 4% of all others.", "The gradients are those of the magnetic state, whose order, uneven filling of the orbitals or slight distortion can give a site a gradient or an asymmetry that the structure's symmetry forbids. Where it makes a site's atoms differ, the largest is given. An NQR line leaves out the hyperfine field of that order, which would split it.", "The remaining notes are on the crystal's structure and ground state.", "In our tests on five chlorides and bromides, the gap in r²SCAN with a U was up to 1.5 eV too narrow.", "r²SCAN+U+rVV10 can choose the wrong magnetic order, or give one to a crystal that really has none."], "caution": "Some of these results are doubtful; see the notes after them.", "values": {"sites": {"Ce": {"Vzz_1e21_V_per_m2": null}, "Ni": {"Vzz_1e21_V_per_m2": -0.29, "asymmetry": 0.0, "isotope": "61Ni", "quadrupole_coupling_size_MHz": 1.13, "highest_NQR_line_MHz": 0.565}, "Cl": {"Vzz_1e21_V_per_m2": -7.59, "asymmetry": 0.96, "Vzz_axis": "at right angles to c", "isotope": "35Cl", "quadrupole_coupling_size_MHz": 15.0, "highest_NQR_line_MHz": 8.57}}}, "structure": {"cell": {"a": 6.222, "c": 6.393}, "sites": [["Ce", "1a", 0, 0, 0], ["Ni", "1b", 0, 0, 0.5], ["Cl", "6k", 0.3139, 0, 0.2755]], "relaxed_in": "r²SCAN+U+rVV10 (U = 2.4 eV on Ni)", "starting_structure": "a calculated one from the Alexandria database"}, "ground_state": {"method": "r²SCAN+U+rVV10", "program": "our DFT code", "energy_above_hull_meV_per_atom": 94, "magnetic_order": "antiferromagnetic"}, "notes_on_the_results": {"notes": ["In 10²¹ V/m², Vzz comes out as −15.5 (asymmetry 0.00) at Ce. That isn't given as a value, since the f shell may be partly filled, and this calculation can't be relied on for which of its orbitals are filled.", "By Löwdin's projections, Cl's p orbital along the axis of Vzz holds 1.87 electrons, and the two across it 1.75 each on average. These counts move charge from anions to cations, so they compare only between sites with like neighbours, and to about 0.03 electron. In our tests an imbalance of under 0.2 electron followed the gradient poorly.", "Where the asymmetry is near 1, Vzz's sign and axis say little.", "The remaining notes are on the crystal's structure and ground state.", "The crystal's relaxation moved far from the starting structure.", "The crystal's relaxation began in space group C2/m with 8 atoms in the primitive cell, and ended within 0.03 Å of the higher symmetry of space group P-31m."]}, "run_times": {"this_property": ["Our DFT code, r²SCAN+U+rVV10 single point with electric field gradients (16 atoms, 96 k-points, spin-polarised): 41 s on 16 vCPUs (Intel Xeon).", "Our DFT code, r²SCAN+U+rVV10 single point (16 atoms, 96 k-points, spin-polarised): 47 s on 16 vCPUs (Intel Xeon).", "Together these used 23 vCPU-minutes."]}}